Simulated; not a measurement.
{"formula": "CaNiRuB2", "space_group": "I-4m2", "property": "plasma frequency and Fermi velocity", "method": {"name": "r²SCAN", "program": "The DFT code and BoltzTraP2 26.3.1", "known_error": "In our tests on 28 metals, its plasma frequencies missed the measured ones by 13% in the median and were mostly too high, most of all in the magnets Fe and FeSn, at 1.7 and 2.6 times the measured."}, "notes": ["BoltzTraP2 interpolated the bands from 5061 irreducible k-points. The sums over the Fermi surface are at 300 K, without spin–orbit coupling. The plasma frequency is Drude's, unscreened. All electrons are taken to have one mean free path λ, which isn't calculated. Correlations that make electrons heavier are left out."], "structure": {"cell": {"a": 3.706, "c": 9.982}, "sites": [["Ca", "2a", 0, 0, 0], ["Ni", "2c", 0, 0.5, 0.25], ["Ru", "2d", 0, 0.5, 0.75], ["B", "4e", 0, 0, 0.3361]], "relaxed_in": "r²SCAN", "starting_structure": "a calculated one from the Alexandria database"}, "values": {"plasma_frequency_eV": 2.01, "rms_fermi_velocity_1e5_m_per_s": 3.93, "resistivity_times_mean_free_path_1e-16_ohm_m2": 51.4, "lowest_plasma_frequency_eV": 0.68, "highest_plasma_frequency_eV": 2.41, "resistivity_times_mean_free_path_along_best_axis_1e-16_ohm_m2": 36.2, "resistivity_times_mean_free_path_along_worst_axis_1e-16_ohm_m2": 315}, "ground_state": {"method": "r²SCAN", "program": "dft", "energy_above_hull_meV_per_atom": 0, "magnetic_order": "none"}, "notes_on_the_results": {"notes": ["The plasma frequency is 2.41 eV in the ab plane and 0.68 along c, with a root mean square of 2.01. On their own k-mesh, these sums have 0.14 states per eV and atom at the Fermi level.", "The resistivity times λ is 36.2 × 10⁻¹⁶ Ω m² in the ab plane and 315 along c, with a harmonic mean of 51.4."]}, "run_times": {"this_property": ["r²SCAN single point with band energies, 6 runs (5 atoms, 800 k-points): from 13 s (bands at 108 k-points) to 18 s (bands at 320 k-points) on 4 vCPUs (AMD EPYC), summing to 89 s.", "r²SCAN single point with band energies, 4 runs (5 atoms, 800 k-points): from 15 s (bands at 712 k-points) to 25 s (bands at 2,531 k-points) on 16 vCPUs (AMD EPYC), summing to 83 s.", "BoltzTraP2, band interpolation and Boltzmann transport, 4 runs (5 atoms, 3 bands): from 3 s (108 irreducible k-points) to 27 s (1,724 irreducible k-points) on 4 vCPUs, summing to 41 s.", "BoltzTraP2, band interpolation and Boltzmann transport (5 atoms, 3 bands, 5,061 irreducible k-points): 2.4 min on 32 vCPUs (AMD EPYC).", "Together these used 1.8 vCPU-hours."]}}